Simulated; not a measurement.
{"series": "XPS lines: A vacancy of O at the interface, for monoclinic ZrO₂ between electrodes, by the electrode", "what_changes": "the electrode. The atom with the hole differs too, as each member says", "about": "These values are gathered from the members' own records, and the series may have further members that aren't given here. A pair of members is compared in the methods that have both. The methods disagree on it if two put it in opposite orders, each by more than any stated margin, and it's otherwise too close to tell if one is within that margin. Signs are counted likewise. A percentage is null where the mean size is within the margin. Agreement between methods doesn't show that they're right.", "quantities": [{"quantity": "the change that the defect makes in an atom's O 1s binding energy, in eV", "methods_and_checks": ["XPS binding energies by ΔSCF in VASP 6.6.1, with plane waves to 420 eV and PAW potentials, in the meta-GGA r²SCAN, the meta-GGA LAK and the GGA PBEsol, each self-consistent. A binding energy is the total energy with one core electron taken from one atom, less the ground state's, with the atoms held. The valence electrons relax about the hole. The hole is spherical and has no spin, and the other core electrons are frozen, so there are no multiplets, spin–orbit splittings, satellites or widths. The structures were relaxed beforehand in our DFT code's r²SCAN. The runs have the one k-point (¼, ¼, 0), 0.2 eV of Gaussian smearing and no spin. The electron goes to the Fermi level, so the cell stays neutral. The hole's periodic images are removed by this study's own model of a Gaussian charge between grounded plates, with the oxide's calculated optical permittivity. The metal's electrons screen the hole, partly on its own atom, whose gain is counted in the bands within about 1 eV of the Fermi level. Holes are made only in the metal and within about 5.5 Å of it, since in so small a cell a further one and its images can pull the oxide's conduction band down to the Fermi level. The defect has the lowest form that a search found near its site, from starts that were built by rule or proposed by learned potentials. It's named as it was built, and its bonds show what it became. Only a few of the added and near atoms have a hole. Most near ones were picked for a bond to an added atom or for the largest change of their potential in our DFT code, so they aren't typical. The Fermi level sets its charge. Its own images are removed by that model too, with the static permittivity and a charge that is fitted to the far atoms' levels. Each binding energy is calculated as a difference from the same line in a gas, and put on an absolute scale by the measured O 1s at 539.9 eV in H₂O (as given in Huang, J. Chem. Theory Comput., 20, 7990, 2024). A shift uses no measured value. Against measurements, this study's HSE06 values (r²SCAN's at metals) were off on average by 0.32 eV (28.4%) in 55 shifts of atoms at interfaces or defects (with the right sign in 50 of the 51 of 0.3 eV or more), 0.33 eV (12.1%) in 16 shifts between layers (with the right sign in 16 of the 16 of 0.3 eV or more) and 0.42 eV (42% of a typical shift of 1 eV) in 38 lines counted from another element's or from a metal's Fermi level. Our marks are 25% with nine right signs in ten for each of the first two groups, and 0.5 eV for the third. By those, the first misses. Without GeO₂'s values, whose miss led us to change Ge's PAW file, the first group was 0.29 eV (26.6%) off, and the first misses. 49 more measured values have no calculated one. A measured peak's assignment to a bonding is itself often inferred, and some were measured on another shell, as Ga's and Ge's 3d. Of the shifts in the first two groups, O's 12 were 0.50 eV (32.1%) off. As a test of the frozen core, HSE06's shifts between gas molecules were set against all-electron ΔSCF in PySCF: O 1s was, on average over 15 shifts, 0.02 eV (1%) off. Each value is one atom's, in one small model, and atoms of one bonding differ by a few tenths of an eV in a glass. The core is frozen but for the hole."], "members": [{"member": "TiN(001) with 5.5 more O per nm², on the oxide's (010) face: a vacancy of O (built at O124), 2.0 Å into the monoclinic ZrO₂(010) from the electrode's outer plane at interface 1: O123, 4.0 Å from the defect's centre, with bonds to three Zr and one Ti", "note": "With the defect, the defect has rebonded, and left the site at which it was built; O294 lies 1.7 Å from its own site in the clean stack; 7 bonds beyond the defect's own atoms have formed or broken, so the changes include a rearrangement of the stack.", "r²SCAN": -0.16, "LAK": -0.14, "PBEsol": -0.19}, {"member": "TiN(001) with 5.5 more O per nm², on the oxide's (010) face: a vacancy of O (built at O124), 2.0 Å into the monoclinic ZrO₂(010) from the electrode's outer plane at interface 1: O294, 0.9 Å from the defect's centre, with bonds to two Zr and one Ti", "note": "With the defect, the defect has rebonded, and left the site at which it was built; O294 lies 1.7 Å from its own site in the clean stack; 7 bonds beyond the defect's own atoms have formed or broken, so the changes include a rearrangement of the stack.", "r²SCAN": 0.43, "LAK": 0.48, "PBEsol": 0.34}, {"member": "TiN(001) with 5.5 more O per nm², on the oxide's (010) face: a vacancy of O (built at O288), 2.0 Å into the monoclinic ZrO₂(010) from the electrode's outer plane at interface 2: O295, 2.5 Å from the defect's centre, with bonds to two Zr and one Ti", "note": "With the defect, the defect has rebonded, and left the site at which it was built; O300 lies 1.6 Å from its own site in the clean stack; 19 bonds beyond the defect's own atoms have formed or broken, so the changes include a rearrangement of the stack.", "r²SCAN": 0.52, "LAK": 0.51, "PBEsol": 0.49}, {"member": "TiN(001) with 5.5 more O per nm², on the oxide's (010) face: a vacancy of O (built at O288), 2.0 Å into the monoclinic ZrO₂(010) from the electrode's outer plane at interface 2: O300, 1.1 Å from the defect's centre, with bonds to two Zr and one Ti", "note": "With the defect, the defect has rebonded, and left the site at which it was built; O300 lies 1.6 Å from its own site in the clean stack; 19 bonds beyond the defect's own atoms have formed or broken, so the changes include a rearrangement of the stack.", "r²SCAN": 0.23, "LAK": 0.27, "PBEsol": 0.19}], "agreement": {"margin": 0.1, "all methods": {"on_each_member's_sign": {"agree": 4, "disagree": 0}, "on_each_pair's_order": {"agree": 5, "disagree": 0, "too_close_to_tell": 1}}, "LAK against r²SCAN": {"on_each_member's_sign": {"agree": 4, "disagree": 0}, "on_each_pair's_order": {"agree": 5, "disagree": 0, "too_close_to_tell": 1}, "mean_difference": 0.025, "mean_absolute_difference_as_percent_of_the_mean_size": 9.0, "mean_absolute_difference_in_changes_between_members_as_percent_of_their_mean_size": 8.9}, "PBEsol against r²SCAN": {"on_each_member's_sign": {"agree": 4, "disagree": 0}, "on_each_pair's_order": {"agree": 5, "disagree": 0, "too_close_to_tell": 1}, "mean_difference": -0.0475, "mean_absolute_difference_as_percent_of_the_mean_size": 14.2, "mean_absolute_difference_in_changes_between_members_as_percent_of_their_mean_size": 8.5}}}, {"quantity": "the change that the defect makes in an atom's Ti 2p binding energy, in eV", "methods_and_checks": ["XPS binding energies by ΔSCF in VASP 6.6.1, with plane waves to 420 eV and PAW potentials, in the meta-GGA r²SCAN, the meta-GGA LAK and the GGA PBEsol, each self-consistent. A binding energy is the total energy with one core electron taken from one atom, less the ground state's, with the atoms held. The valence electrons relax about the hole. The hole is spherical and has no spin, and the other core electrons are frozen, so there are no multiplets, spin–orbit splittings, satellites or widths. The structures were relaxed beforehand in our DFT code's r²SCAN. The runs have the one k-point (¼, ¼, 0), 0.2 eV of Gaussian smearing and no spin. The electron goes to the Fermi level, so the cell stays neutral. The hole's periodic images are removed by this study's own model of a Gaussian charge between grounded plates, with the oxide's calculated optical permittivity. The metal's electrons screen the hole, partly on its own atom, whose gain is counted in the bands within about 1 eV of the Fermi level. Holes are made only in the metal and within about 5.5 Å of it, since in so small a cell a further one and its images can pull the oxide's conduction band down to the Fermi level. The defect has the lowest form that a search found near its site, from starts that were built by rule or proposed by learned potentials. It's named as it was built, and its bonds show what it became. Only a few of the added and near atoms have a hole. Most near ones were picked for a bond to an added atom or for the largest change of their potential in our DFT code, so they aren't typical. The Fermi level sets its charge. Its own images are removed by that model too, with the static permittivity and a charge that is fitted to the far atoms' levels. Each binding energy is calculated as a difference from the same line in a gas, and put on an absolute scale by the measured Ti 2p₃/₂ at 465.4 eV in TiCl₄ (as given in Kahk, Faraday Discuss., 236, 364, 2022). A shift uses no measured value. Against measurements, this study's HSE06 values (r²SCAN's at metals) were off on average by 0.32 eV (28.4%) in 55 shifts of atoms at interfaces or defects (with the right sign in 50 of the 51 of 0.3 eV or more), 0.33 eV (12.1%) in 16 shifts between layers (with the right sign in 16 of the 16 of 0.3 eV or more) and 0.42 eV (42% of a typical shift of 1 eV) in 38 lines counted from another element's or from a metal's Fermi level. Our marks are 25% with nine right signs in ten for each of the first two groups, and 0.5 eV for the third. By those, the first misses. Without GeO₂'s values, whose miss led us to change Ge's PAW file, the first group was 0.29 eV (26.6%) off, and the first misses. 49 more measured values have no calculated one. A measured peak's assignment to a bonding is itself often inferred, and some were measured on another shell, as Ga's and Ge's 3d. As a test of the frozen core, HSE06's shifts between gas molecules were set against all-electron ΔSCF in PySCF: Ti 2p was, in one shift, 0.29 eV (7%) too large. Each value is one atom's, in one small model, and atoms of one bonding differ by a few tenths of an eV in a glass. The core is frozen but for the hole."], "members": [{"member": "TiN(001) with 5.5 more O per nm², on the oxide's (010) face: a vacancy of O (built at O124), 2.0 Å into the monoclinic ZrO₂(010) from the electrode's outer plane at interface 1: Ti114, 2.2 Å from the defect's centre, with bonds to five N and one O", "note": "With the defect, the defect has rebonded, and left the site at which it was built; O294 lies 1.7 Å from its own site in the clean stack; 7 bonds beyond the defect's own atoms have formed or broken, so the changes include a rearrangement of the stack.", "r²SCAN": -0.53, "LAK": -0.54, "PBEsol": -0.49}, {"member": "TiN(001) with 5.5 more O per nm², on the oxide's (010) face: a vacancy of O (built at O288), 2.0 Å into the monoclinic ZrO₂(010) from the electrode's outer plane at interface 2: Ti14, 2.0 Å from the defect's centre, with bonds to five N and one O", "note": "With the defect, the defect has rebonded, and left the site at which it was built; O300 lies 1.6 Å from its own site in the clean stack; 19 bonds beyond the defect's own atoms have formed or broken, so the changes include a rearrangement of the stack.", "r²SCAN": -0.01, "LAK": -0.02, "PBEsol": 0.01}, {"member": "TiN(001), on the oxide's (010) face: a vacancy of O (built at O124), 2.0 Å into the monoclinic ZrO₂(010) from the electrode's outer plane at interface 1: Ti105, 2.1 Å from the defect's centre, with bonds to five N", "r²SCAN": -0.33, "LAK": -0.31, "PBEsol": -0.36}], "agreement": {"margin": 0.1, "all methods": {"on_each_member's_sign": {"agree": 2, "disagree": 0, "too_close_to_tell": 1}, "on_each_pair's_order": {"agree": 3, "disagree": 0}}, "LAK against r²SCAN": {"on_each_member's_sign": {"agree": 2, "disagree": 0, "too_close_to_tell": 1}, "on_each_pair's_order": {"agree": 3, "disagree": 0}, "mean_difference": 0.0, "mean_absolute_difference_as_percent_of_the_mean_size": 4.6, "mean_absolute_difference_in_changes_between_members_as_percent_of_their_mean_size": 5.8}, "PBEsol against r²SCAN": {"on_each_member's_sign": {"agree": 2, "disagree": 0, "too_close_to_tell": 1}, "on_each_pair's_order": {"agree": 3, "disagree": 0}, "mean_difference": 0.01, "mean_absolute_difference_as_percent_of_the_mean_size": 10.3, "mean_absolute_difference_in_changes_between_members_as_percent_of_their_mean_size": 13.5}}}, {"quantity": "the change that the defect makes in an atom's Zr 3d binding energy, in eV", "methods_and_checks": ["XPS binding energies by ΔSCF in VASP 6.6.1, with plane waves to 420 eV and PAW potentials, in the meta-GGA r²SCAN, the meta-GGA LAK and the GGA PBEsol, each self-consistent. A binding energy is the total energy with one core electron taken from one atom, less the ground state's, with the atoms held. The valence electrons relax about the hole. The hole is spherical and has no spin, and the other core electrons are frozen, so there are no multiplets, spin–orbit splittings, satellites or widths. The structures were relaxed beforehand in our DFT code's r²SCAN. The runs have the one k-point (¼, ¼, 0), 0.2 eV of Gaussian smearing and no spin. The electron goes to the Fermi level, so the cell stays neutral. The hole's periodic images are removed by this study's own model of a Gaussian charge between grounded plates, with the oxide's calculated optical permittivity. The metal's electrons screen the hole, partly on its own atom, whose gain is counted in the bands within about 1 eV of the Fermi level. Holes are made only in the metal and within about 5.5 Å of it, since in so small a cell a further one and its images can pull the oxide's conduction band down to the Fermi level. The defect has the lowest form that a search found near its site, from starts that were built by rule or proposed by learned potentials. It's named as it was built, and its bonds show what it became. Only a few of the added and near atoms have a hole. Most near ones were picked for a bond to an added atom or for the largest change of their potential in our DFT code, so they aren't typical. The Fermi level sets its charge. Its own images are removed by that model too, with the static permittivity and a charge that is fitted to the far atoms' levels. Each binding energy is calculated as a difference from the same line in a gas. A shift uses no measured value. Against measurements, this study's HSE06 values (r²SCAN's at metals) were off on average by 0.32 eV (28.4%) in 55 shifts of atoms at interfaces or defects (with the right sign in 50 of the 51 of 0.3 eV or more), 0.33 eV (12.1%) in 16 shifts between layers (with the right sign in 16 of the 16 of 0.3 eV or more) and 0.42 eV (42% of a typical shift of 1 eV) in 38 lines counted from another element's or from a metal's Fermi level. Our marks are 25% with nine right signs in ten for each of the first two groups, and 0.5 eV for the third. By those, the first misses. Without GeO₂'s values, whose miss led us to change Ge's PAW file, the first group was 0.29 eV (26.6%) off, and the first misses. 49 more measured values have no calculated one. A measured peak's assignment to a bonding is itself often inferred, and some were measured on another shell, as Ga's and Ge's 3d. As a test of the frozen core, HSE06's shifts between gas molecules were set against all-electron ΔSCF in PySCF: Zr 3d was, in one shift, 0.09 eV (4%) too large. Each value is one atom's, in one small model, and atoms of one bonding differ by a few tenths of an eV in a glass. The core is frozen but for the hole."], "members": [{"member": "TiN(001) with 5.5 more O per nm², on the oxide's (010) face: a vacancy of O (built at O124), 2.0 Å into the monoclinic ZrO₂(010) from the electrode's outer plane at interface 1: Zr136, 2.1 Å from the defect's centre, with bonds to eight O", "note": "With the defect, the defect has rebonded, and left the site at which it was built; O294 lies 1.7 Å from its own site in the clean stack; 7 bonds beyond the defect's own atoms have formed or broken, so the changes include a rearrangement of the stack. In r²SCAN, LAK and PBEsol the hole on Zr136 with the defect takes much of an electron from the metal, so its line is a well-screened state's, up to about 1 eV under the poorly screened one. In r²SCAN, LAK and PBEsol the hole on Zr136 in the clean stack takes much of an electron from the metal, so its line is a well-screened state's, up to about 1 eV under the poorly screened one.", "r²SCAN": 0.11, "LAK": 0.09, "PBEsol": 0.11}, {"member": "TiN(001) with 5.5 more O per nm², on the oxide's (010) face: a vacancy of O (built at O288), 2.0 Å into the monoclinic ZrO₂(010) from the electrode's outer plane at interface 2: Zr276, 2.3 Å from the defect's centre, with bonds to seven O", "note": "With the defect, the defect has rebonded, and left the site at which it was built; O300 lies 1.6 Å from its own site in the clean stack; 19 bonds beyond the defect's own atoms have formed or broken, so the changes include a rearrangement of the stack. In r²SCAN, LAK and PBEsol the hole on Zr276 with the defect takes much of an electron from the metal, so its line is a well-screened state's, up to about 1 eV under the poorly screened one. In r²SCAN, LAK and PBEsol the hole on Zr276 in the clean stack takes much of an electron from the metal, so its line is a well-screened state's, up to about 1 eV under the poorly screened one.", "r²SCAN": 0.16, "LAK": 0.15, "PBEsol": 0.16}, {"member": "TiN(001), on the oxide's (010) face: a vacancy of O (built at O124), 2.0 Å into the monoclinic ZrO₂(010) from the electrode's outer plane at interface 1: Zr136, 2.0 Å from the defect's centre, with bonds to four O and one N", "note": "In r²SCAN, LAK and PBEsol the hole on Zr136 with the defect takes much of an electron from the metal, so its line is a well-screened state's, up to about 1 eV under the poorly screened one. In r²SCAN, LAK and PBEsol the hole on Zr136 in the clean stack takes much of an electron from the metal, so its line is a well-screened state's, up to about 1 eV under the poorly screened one.", "r²SCAN": -0.3, "LAK": -0.32, "PBEsol": -0.25}], "agreement": {"margin": 0.1, "all methods": {"on_each_member's_sign": {"agree": 2, "disagree": 0, "too_close_to_tell": 1}, "on_each_pair's_order": {"agree": 2, "disagree": 0, "too_close_to_tell": 1}}, "LAK against r²SCAN": {"on_each_member's_sign": {"agree": 2, "disagree": 0, "too_close_to_tell": 1}, "on_each_pair's_order": {"agree": 2, "disagree": 0, "too_close_to_tell": 1}, "mean_difference": -0.0167, "mean_absolute_difference_as_percent_of_the_mean_size": 8.8, "mean_absolute_difference_in_changes_between_members_as_percent_of_their_mean_size": 2.2}, "PBEsol against r²SCAN": {"on_each_member's_sign": {"agree": 3, "disagree": 0}, "on_each_pair's_order": {"agree": 2, "disagree": 0, "too_close_to_tell": 1}, "mean_difference": 0.0167, "mean_absolute_difference_as_percent_of_the_mean_size": 8.8, "mean_absolute_difference_in_changes_between_members_as_percent_of_their_mean_size": 10.9}}}]}